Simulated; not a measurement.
{"formula": "TlCr5Se8", "space_group": "C2/m", "property": "a U for most anions' p and metals' d shells, and the gap", "method": {"name": "ACBN0, starting from the crystal as relaxed in r²SCAN", "program": "Octopus 16.4", "run_in": "PBEsol+U by ACBN0", "as_run": ["Octopus calculated a U, less its J, for each shell below, from its own orbitals and occupations by ACBN0, self-consistently in PBEsol, starting from the ground state's magnetic order, without spin–orbit coupling and with no atom moved."], "in_general": "ACBN0 gives most anions' p shells and most metals' filled or filling d shells a U, from their Hartree–Fock energy, self-consistently in PBEsol without spin–orbit coupling. Its orbitals aren't orthogonalised, which can change gaps by 1 eV. A magnet starts from its ground state's order, and its orbitals' states aren't searched. On 67 crystals, four magnetic, our tests missed measured gaps by 0.5 eV on average, and by up to 2.4. Our own scripts read the gaps from them."}, "notes": ["Octopus calculated a U, less its J, for each shell below, from its own orbitals and occupations by ACBN0, self-consistently in PBEsol, starting from the ground state's magnetic order, without spin–orbit coupling and with no atom moved.", "The band edges were sought on the k-mesh, and at the ground state's own edges and nearest valleys.", "These electrons may settle in several states, and Octopus can't search for the lowest, so the gap may be that of a higher one."], "values": {"band_gap_by_ACBN0_in_eV": null, "mean_U_of_the_most_electronegative_anion's_p_shell_by_ACBN0_in_eV": null}, "structure": {"cell": {"a": 18.949, "b": 3.665, "c": 9.089, "beta": 105.32}, "sites": [["Tl", "2a", 0, 0, 0], ["Cr", "2d", 0, 0.5, 0.5], ["Cr", "4i", 0.1578, 0, 0.4743], ["Cr", "4i", 0.2044, 0, 0.8343], ["Se", "4i", 0.0761, 0, 0.6515], ["Se", "4i", 0.2619, 0, 0.3441], ["Se", "4i", 0.3299, 0, 0.0109], ["Se", "4i", 0.4164, 0, 0.6775]], "relaxed_in": "r²SCAN", "starting_structure": "a measured one from the Crystallography Open Database"}, "notes_on_the_results": {"notes": ["Warning: ACBN0 is not settled, since it ends in a metal. Octopus can't search the states of a magnet's orbitals, and a lower one may have a gap. So the values below may be far off, and don't count as results.", "Hubbard U: Cr1 3d 3.10, Cr2 3d 3.00, Cr3 3d 2.91, Tl 5d 13.95, Se1 4p 3.71, Se2 4p 3.98, Se3 4p 2.88 and Se4 4p 2.98 eV. No other shell gets one. A state counts towards a U by its share on that shell, so the U is smaller, often by half, where the shell's band mixes with another.", "Band gap: those U's give none. In plain PBEsol, on the same structure, there is no gap.", "Moments in those shells, with the ground state's in atomic spheres after them: Cr1 3d 3.25 (2.89), Cr2 3d 3.35 (2.94), Cr3 3d 3.33 (2.94), Se3 4p 0.37 (0.15) and Se4 4p 0.32 (0.12) μB."]}, "run_times": {"this_calculation": ["Octopus, PBEsol ACBN0 self-consistent DFT+U ground state with a second run without U (14 atoms, 16 k-points, 58×22×58 real-space grid, spin-polarised): 3.0 h on 32 vCPUs (Intel Xeon)."]}}